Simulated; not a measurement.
{"material": "amorphous SiO₂/largely crystalline HfO₂ with an oxide layer of 50% Ba and 50% Th", "family": "dipole layers between amorphous silica and largely crystalline hafnia", "design": {"dopant": "Ba", "codopant": "Th", "share": 50}, "added_cations_1e14_per_cm2": {"Ba": 3.63, "Th": 3.63}, "method": "Learned potentials made this structure. NEP89 quenched the two films, and PET-MAD relaxed them, and then, with every mass set to 25 u, melted the middle of the stack at 5000 K, held it at 3200 K for 4.5 ps, cooled it to 1400 K in 9 ps and then to 100 K, and relaxed it. r²SCAN at 500 eV (PAW, Γ point, dipole correction) then relaxed it for up to 12 steps, towards 0.12 eV/Å. Atoms tagged 0 stayed where the potentials put them, and those tagged 2 moved as one body. The undoped stacks' and crystalline oxides' values were calculated beforehand in the DFT code, with the same PAW files. A threshold shift is the vacuum step of a blank, which is the same stack with a layer of HfO₂, less this stack's.", "check_against_measurements": "This method missed its check: for six elements, differences between mean shifts were 0.32 V off, where 0.25 was allowed and predicting no change gives 0.44. That supports a large change's direction, and not its size. The other quantities are unchecked. No measured shift was compared for Ba. No measured shift was compared for Th.", "limits": "There is no silicon channel, gate metal or fixed charge, and the layer was put at the interface by hand. The potentials have no explicit long-range electrostatics. PET-MAD's energies favour large dipoles more than r²SCAN's do, so it probably exaggerates differences between layers. The slab's free faces can set its gap. The melt's height is fixed by an assumed volume for each oxide, which the added thickness mostly repeats.", "note": "This is one small glass. Its step scatters from glass to glass by 0.6 to 1.2 V, depending on the layer, so only the mean of many is a prediction. A state's shares are as the DFT code divides it among the atoms, and another division would give other shares.", "zero_of_the_shifts": "The blank only adds HfO₂ to HfO₂, which should shift nothing, yet its vacuum step lies 0.26 ± 0.05 V from that of the stack with no layer, for an unknown cause. So the zero of these shifts is unsure by about that much, and those from the blank were mostly more negative than the measured ones.", "threshold_shift_of_all_cells_V": {"mean": -1.018, "standard_error": 0.074, "cells": 128, "mean_from_the_stack_with_no_layer": -0.753}, "r2SCAN": {"vacuum_step_hafnia_less_silica_eV": 0.307, "slab_gap_eV": 3.844, "highest_filled_state_shares": {"Si": 0.0, "O": 0.96, "Hf": 0.04, "Ba": 0.0, "Th": 0.0}, "lowest_empty_state_shares": {"Si": 0.17, "O": 0.64, "Hf": 0.1, "Ba": 0.06, "Th": 0.03}, "threshold_shift_V": -1.703, "largest_force_left_eV_per_angstrom": 0.764, "dopants": {"Ba": {"effective_coordination_number": 5.67, "oxygen_bond_angstrom": 2.668, "share_of_its_oxygens_on_Si": 0.3, "share_of_its_oxygens_on_Hf": 0.7}, "Th": {"effective_coordination_number": 5.73, "oxygen_bond_angstrom": 2.326, "share_of_its_oxygens_on_Si": 0.3, "share_of_its_oxygens_on_Hf": 0.74}}, "Si_O_Si_bridges": 43, "oxygens_on_one_Si": 10, "O_O_bonds": 0}, "structure_from_the_learned_potentials": {"cell_angstrom": [10.5, 10.5, 30.0], "elements": "Si O O Si O O O O O O O O O O Si O O O O Si O Si O Si O O O Si O O Si O Si Si O O O O O Si O O Si Si Si Si Si O O O O O O Si Si O O O Si Si Si Si O O O O O O Si Si O O O O Hf O O Hf Hf O O Hf O O O O O Hf Hf O O Hf Hf O O Hf O O O O O Hf O O O Hf Hf Hf O O Hf O O O Hf O O O O O O O O Hf O Hf Hf Hf Hf O O O O O O O O Hf Hf Hf Hf O O O O O O O Ba Th O Th O Th Th Ba O Ba Ba O O O O O", "tags": "10011111001101001000000010101101100110010001010000011001001111001111100122122122222111111222112121112121222112121222112211221121211122121222111111111111111111111111", "positions_angstrom": [[8.09, 7.314, 11.205], [6.033, 1.217, 6.461], [3.886, 8.082, 8.777], [5.132, 4.138, 12.168], [1.725, 1.965, 12.878], [8.943, 3.554, 11.85], [10.136, 0.24, 9.843], [7.151, 6.721, 10.019], [4.447, 2.524, 8.188], [1.002, 2.716, 5.424], [3.813, 3.199, 12.374], [6.309, 2.984, 11.97], [8.086, 0.843, 8.147], [1.076, 8.21, 9.686], [3.244, 1.565, 8.718], [6.092, 9.52, 7.993], [2.364, 0.015, 17.656], [9.304, 9.105, 8.196], [6.905, 5.936, 6.19], [1.547, 9.244, 6.028], [5.449, 5.414, 8.44], [9.769, 4.477, 8.657], [0.288, 3.91, 7.557], [2.596, 6.413, 6.151], [4.264, 8.446, 12.997], [10.462, 9.365, 5.749], [7.951, 1.476, 10.666], [6.982, 0.121, 7.164], [8.879, 6.09, 11.99], [5.117, 5.173, 10.94], [2.14, 1.703, 6.039], [0.677, 4.773, 12.53], [5.426, 6.74, 16.755], [4.805, 9.402, 8.964], [7.857, 9.764, 6.095], [9.376, 2.895, 9.144], [4.945, 7.006, 15.177], [8.753, 5.523, 7.967], [1.642, 5.239, 5.553], [2.944, 1.822, 11.873], [5.622, 3.816, 6.289], [9.032, 7.354, 6.132], [8.516, 5.862, 6.403], [7.644, 3.026, 11.057], [4.952, 2.414, 6.637], [10.16, 9.093, 9.57], [9.152, 8.893, 6.561], [4.192, 6.049, 6.132], [2.104, 0.169, 5.487], [2.278, 7.878, 5.446], [9.487, 4.816, 5.542], [2.817, 1.939, 10.237], [2.525, 8.191, 15.056], [5.515, 5.344, 6.804], [2.284, 7.912, 8.528], [5.164, 9.462, 10.572], [2.138, 6.531, 7.706], [2.01, 1.713, 7.675], [8.98, 1.344, 9.383], [3.633, 7.419, 14.145], [9.916, 4.851, 11.616], [6.255, 5.384, 9.805], [3.814, 0.082, 8.555], [1.738, 9.137, 7.632], [10.273, 5.127, 10.036], [9.176, 8.435, 10.715], [7.208, 7.871, 12.409], [6.063, 10.479, 12.977], [4.861, 9.774, 12.197], [0.465, 4.179, 5.967], [3.65, 2.209, 5.69], [3.651, 0.4, 12.19], [7.313, 10.201, 24.509], [2.065, 3.19, 24.527], [3.813, 1.417, 17.577], [2.065, 10.194, 24.514], [4.508, 6.686, 24.576], [2.47, 9.638, 19.458], [5.937, 3.19, 23.035], [9.752, 3.193, 24.573], [7.312, 3.197, 24.503], [0.692, 10.195, 23.043], [9.754, 6.697, 24.566], [0.505, 6.489, 20.81], [5.239, 5.254, 17.467], [1.003, 10.19, 20.7], [7.217, 1.321, 19.366], [2.371, 6.573, 20.065], [8.64, 2.679, 18.911], [2.065, 6.697, 24.525], [4.508, 3.184, 24.57], [0.694, 3.196, 23.052], [9.947, 5.414, 19.332], [9.886, 3.953, 17.841], [10.078, 4.944, 22.757], [5.357, 1.385, 20.284], [2.101, 8.442, 22.563], [5.276, 0.815, 16.311], [3.365, 1.007, 20.027], [0.335, 2.52, 15.125], [7.349, 8.444, 22.558], [8.576, 8.306, 16.714], [10.076, 8.446, 22.751], [1.465, 5.404, 18.599], [2.104, 4.947, 22.57], [8.607, 8.445, 24.14], [3.357, 1.437, 24.148], [6.861, 0.428, 17.438], [7.999, 2.21, 16.998], [7.351, 4.952, 22.554], [9.508, 3.66, 15.909], [4.508, 10.187, 24.573], [7.864, 4.608, 19.345], [9.754, 10.195, 24.566], [8.604, 1.445, 24.137], [7.348, 1.445, 22.551], [10.459, 8.955, 16.461], [7.405, 9.067, 18.422], [10.076, 1.448, 22.753], [4.821, 1.438, 22.752], [1.733, 7.928, 18.702], [6.062, 6.696, 20.367], [4.826, 4.941, 22.76], [3.357, 8.436, 24.149], [3.699, 8.235, 20.23], [5.853, 4.816, 19.627], [8.604, 4.944, 24.14], [5.618, 8.498, 19.534], [5.939, 10.19, 23.04], [9.953, 1.205, 19.1], [7.815, 10.026, 15.955], [10.167, 3.565, 20.4], [2.101, 1.449, 22.563], [4.825, 8.438, 22.758], [5.097, 10.477, 18.625], [7.314, 6.696, 24.519], [4.861, 7.829, 17.773], [0.695, 6.695, 23.048], [5.943, 6.691, 23.045], [3.36, 4.938, 24.153], [3.271, 4.348, 17.719], [7.033, 6.838, 16.496], [3.492, 2.862, 16.08], [5.812, 3.268, 20.933], [5.527, 4.855, 13.527], [8.796, 7.681, 14.792], [2.207, 2.731, 18.279], [4.924, 2.836, 18.587], [8.366, 9.993, 13.326], [1.228, 2.026, 20.086], [0.164, 5.23, 15.405], [7.289, 6.248, 14.178], [9.544, 6.876, 18.013], [1.966, 4.14, 14.23], [1.122, 7.042, 16.594], [1.533, 0.184, 15.12], [2.728, 5.461, 16.214], [5.961, 2.46, 14.673], [8.855, 9.69, 20.496], [3.763, 5.166, 19.644], [7.242, 4.094, 9.888], [7.957, 4.236, 14.807], [5.963, 10.038, 20.944], [3.013, 6.06, 13.556]]}, "structure_after_r2SCAN": {"cell_angstrom": [10.5, 10.5, 30.0], "elements": "Si O O Si O O O O O O O O O O Si O O O O Si O Si O Si O O O Si O O Si O Si Si O O O O O Si O O Si Si Si Si Si O O O O O O Si Si O O O Si Si Si Si O O O O O O Si Si O O O O Hf O O Hf Hf O O Hf O O O O O Hf Hf O O Hf Hf O O Hf O O O O O Hf O O O Hf Hf Hf O O Hf O O O Hf O O O O O O O O Hf O Hf Hf Hf Hf O O O O O O O O Hf Hf Hf Hf O O O O O O O Ba Th O Th O Th Th Ba O Ba Ba O O O O O", "tags": "10011111001101001000000010101101100110010001010000011001001111001111100122122122222111111222112121112121222112121222112211221121211122121222111111111111111111111111", "positions_angstrom": [[8.087, 7.39, 11.121], [6.033, 1.217, 6.461], [3.886, 8.082, 8.777], [5.111, 4.27, 12.173], [1.663, 2.034, 12.738], [8.883, 3.613, 11.859], [10.134, 0.271, 9.827], [7.194, 6.83, 9.883], [4.447, 2.524, 8.188], [1.002, 2.716, 5.424], [3.712, 3.451, 12.211], [6.233, 3.085, 11.853], [8.086, 0.843, 8.147], [1.098, 8.236, 9.686], [3.244, 1.565, 8.718], [6.092, 9.52, 7.993], [2.229, 0.75, 17.654], [9.304, 9.105, 8.196], [6.905, 5.936, 6.19], [1.547, 9.244, 6.028], [5.449, 5.414, 8.44], [9.769, 4.477, 8.657], [0.288, 3.91, 7.557], [2.596, 6.413, 6.151], [4.42, 8.73, 13.022], [10.462, 9.365, 5.749], [7.932, 1.545, 10.642], [6.982, 0.121, 7.164], [8.795, 6.153, 11.921], [5.235, 5.386, 11.001], [2.14, 1.703, 6.039], [0.613, 4.928, 12.569], [5.466, 7.342, 16.855], [4.805, 9.402, 8.964], [7.857, 9.764, 6.095], [9.355, 2.908, 9.111], [4.924, 7.395, 15.262], [8.753, 5.523, 7.967], [1.642, 5.239, 5.553], [2.94, 1.985, 11.828], [5.622, 3.816, 6.289], [9.032, 7.354, 6.132], [8.516, 5.862, 6.403], [7.607, 3.102, 11.004], [4.952, 2.414, 6.637], [10.192, 9.126, 9.545], [9.152, 8.893, 6.561], [4.192, 6.049, 6.132], [2.104, 0.169, 5.487], [2.278, 7.878, 5.446], [9.487, 4.816, 5.542], [2.777, 1.994, 10.188], [2.595, 8.709, 15.031], [5.515, 5.344, 6.804], [2.284, 7.912, 8.528], [5.194, 9.549, 10.545], [2.138, 6.531, 7.706], [2.01, 1.713, 7.675], [8.969, 1.368, 9.377], [3.66, 7.844, 14.184], [9.868, 4.923, 11.641], [6.291, 5.483, 9.785], [3.814, 0.082, 8.555], [1.738, 9.137, 7.632], [10.258, 5.112, 10.046], [9.223, 8.478, 10.688], [7.197, 8.046, 12.255], [6.274, 10.673, 12.833], [4.996, 10.011, 12.151], [0.465, 4.179, 5.967], [3.65, 2.209, 5.69], [3.823, 0.664, 12.147], [7.194, 11.25, 24.369], [1.946, 4.239, 24.386], [3.704, 2.079, 17.235], [1.946, 11.243, 24.374], [4.389, 7.736, 24.436], [2.345, 10.41, 19.462], [5.818, 4.239, 22.895], [9.633, 4.243, 24.432], [7.193, 4.246, 24.363], [0.573, 11.244, 22.903], [9.635, 7.746, 24.426], [0.404, 7.497, 20.723], [5.418, 5.975, 17.783], [0.831, 11.087, 20.583], [7.027, 2.095, 19.161], [2.367, 7.361, 20.201], [8.372, 3.504, 18.747], [1.946, 7.746, 24.385], [4.389, 4.234, 24.43], [0.575, 4.245, 22.912], [9.986, 6.181, 19.415], [9.899, 4.636, 17.937], [9.958, 5.994, 22.617], [5.183, 2.288, 20.084], [1.982, 9.491, 22.423], [5.37, 1.517, 16.139], [3.238, 1.743, 20.032], [0.26, 3.106, 15.088], [7.23, 9.493, 22.418], [8.58, 8.891, 16.585], [9.957, 9.495, 22.611], [1.545, 6.082, 18.786], [1.985, 5.996, 22.43], [8.488, 9.494, 24.0], [3.238, 2.486, 24.008], [6.847, 1.069, 17.331], [8.006, 2.915, 16.853], [7.232, 6.001, 22.414], [9.62, 4.359, 15.936], [4.389, 11.236, 24.433], [7.952, 5.442, 19.464], [9.635, 11.244, 24.426], [8.485, 2.494, 23.997], [7.229, 2.494, 22.411], [10.467, 9.375, 16.17], [7.343, 9.76, 18.318], [9.957, 2.497, 22.613], [4.702, 2.487, 22.611], [1.756, 8.637, 18.689], [6.1, 7.775, 20.537], [4.707, 5.99, 22.62], [3.238, 9.486, 24.008], [3.648, 9.034, 20.203], [6.011, 5.912, 19.892], [8.485, 5.994, 24.0], [5.503, 9.422, 19.445], [5.819, 11.24, 22.9], [9.673, 2.13, 19.168], [7.926, 10.697, 15.88], [10.576, 4.536, 20.657], [1.982, 2.499, 22.423], [4.706, 9.488, 22.618], [4.957, 11.2, 18.455], [7.195, 7.745, 24.379], [4.832, 8.505, 17.735], [0.576, 7.744, 22.908], [5.824, 7.74, 22.905], [3.241, 5.987, 24.013], [3.374, 5.088, 18.041], [7.042, 7.44, 16.491], [3.154, 2.944, 15.525], [5.723, 4.153, 20.767], [5.534, 4.888, 13.573], [8.598, 8.182, 14.67], [2.22, 3.487, 18.049], [4.731, 3.466, 18.337], [8.602, 10.118, 13.066], [1.142, 2.837, 19.876], [0.375, 5.808, 15.448], [7.078, 6.683, 14.168], [9.608, 7.517, 17.932], [2.07, 4.518, 14.28], [1.25, 7.617, 16.645], [1.43, 0.736, 15.003], [2.909, 5.936, 16.377], [6.697, 2.589, 14.406], [8.692, 10.562, 20.433], [3.876, 6.072, 19.822], [7.27, 4.183, 9.835], [8.115, 4.866, 14.757], [5.85, 10.994, 20.804], [3.053, 6.487, 13.604]]}, "run_times": ["melt and quench of 2 cells with the learned potential PET-MAD, 64 runs (164 atoms): 2,105 to 6,146 s each on 4 vCPUs (AMD EPYC, Intel Xeon).", "r²SCAN relaxation, 128 runs (164 atoms): 163 to 2,644 s each on 16 vCPUs (AMD EPYC, Intel Xeon).", "HSE06 single point, 4 runs (164 atoms): 470 to 730 s each on 16 vCPUs (AMD EPYC, Intel Xeon)."]}